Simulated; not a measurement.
{"series": "Core levels after adsorption of InCl3 on the close-packed faces of bare metals", "what_changes": "the metal", "about": "These values are gathered from the members' own records, and the series may have further members that aren't given here. A pair of members is compared in the methods that have both. The methods disagree on it if two put it in opposite orders, each by more than any stated margin, and it's otherwise too close to tell if one is within that margin. Signs are counted likewise. A percentage is null where the mean size is within the margin. Agreement between methods doesn't show that they're right.", "quantities": [{"quantity": "In 3d5/2 binding energy from the Fermi level, in eV", "methods_and_checks": ["Plane-wave PAW DFT in VASP 6.6.1, as the difference of total energies with and without a core hole, corrected on a surface for the hole's periodic images. Each functional takes the same structure, which r²SCAN+rVV10 in our DFT code relaxed, mostly from a learned potential's proposal. Each element's binding energies are tied to one measured line, so the functionals' agreement on their size shows little, and it's their changes between members that test them. The runs have a frozen core, and on our test molecules r²SCAN's 2p shifts of Al, Si, P and S were on average 6 to 7% larger than all-electron PySCF's, by up to 0.6 eV, and some metals' were off by as large a share or more. A small shift whose initial- and final-state parts nearly cancel can be off by a larger one. A member with unlike atoms of an element gives the sort that its note names. Unless the quantity names an element, that atom can be of another element from one member to the next, as the one that binds comes first. Outside metals each face has its own zero, its vacuum level, so a change of binding energy between faces includes that of their potentials, and spectra wouldn't show it as it stands. Members can differ in their site and coverage, and their own records have the known errors."], "members": [{"member": "bare Cu(111)", "note": "3d5/2 of In in InCl3, bonded to 3 Cl, and to 3 Cu of the surface; its sort is unchecked against measurements", "r²SCAN": 444.35, "RPBE": 444.26, "PBEsol": 444.22}, {"member": "bare Rh(111)", "note": "3d5/2 of In in InCl3, bonded to 3 Cl, and to 3 Rh of the surface; its sort is unchecked against measurements", "r²SCAN": 443.98, "RPBE": 443.9, "PBEsol": 443.88}, {"member": "bare Ir(111)", "note": "3d5/2 of In in InCl3, bonded to 3 Cl, and to Ir of the surface; its sort is unchecked against measurements", "r²SCAN": 444.08, "RPBE": 444.04, "PBEsol": 444.01}], "agreement": {"margin": 0.1, "all methods": {"on_each_member's_sign": {"agree": 3, "disagree": 0}, "on_each_pair's_order": {"agree": 2, "disagree": 0, "too_close_to_tell": 1}}, "RPBE against r²SCAN": {"on_each_member's_sign": {"agree": 3, "disagree": 0}, "on_each_pair's_order": {"agree": 2, "disagree": 0, "too_close_to_tell": 1}, "mean_difference": -0.07, "mean_absolute_difference_as_percent_of_the_mean_size": 0.0, "mean_absolute_difference_in_changes_between_members_as_percent_of_their_mean_size": 13.5}, "PBEsol against r²SCAN": {"on_each_member's_sign": {"agree": 3, "disagree": 0}, "on_each_pair's_order": {"agree": 2, "disagree": 0, "too_close_to_tell": 1}, "mean_difference": -0.1, "mean_absolute_difference_as_percent_of_the_mean_size": 0.0, "mean_absolute_difference_in_changes_between_members_as_percent_of_their_mean_size": 16.2}}}, {"quantity": "shift from free InCl3's In bonded to 3 Cl, in eV", "methods_and_checks": ["Plane-wave PAW DFT in VASP 6.6.1, as the difference of total energies with and without a core hole, corrected on a surface for the hole's periodic images. Each functional takes the same structure, which r²SCAN+rVV10 in our DFT code relaxed, mostly from a learned potential's proposal. Each element's binding energies are tied to one measured line, so the functionals' agreement on their size shows little, and it's their changes between members that test them. The runs have a frozen core, and on our test molecules r²SCAN's 2p shifts of Al, Si, P and S were on average 6 to 7% larger than all-electron PySCF's, by up to 0.6 eV, and some metals' were off by as large a share or more. A small shift whose initial- and final-state parts nearly cancel can be off by a larger one. A member with unlike atoms of an element gives the sort that its note names. Unless the quantity names an element, that atom can be of another element from one member to the next, as the one that binds comes first. Outside metals each face has its own zero, its vacuum level, so a change of binding energy between faces includes that of their potentials, and spectra wouldn't show it as it stands. Members can differ in their site and coverage, and their own records have the known errors."], "members": [{"member": "bare Cu(111)", "note": "3d5/2 of In in InCl3, bonded to 3 Cl, and to 3 Cu of the surface; counted from free InCl3's In bonded to 3 Cl; its sort is unchecked against measurements", "r²SCAN": -4.09, "RPBE": -4.18, "PBEsol": -4.01}, {"member": "bare Rh(111)", "note": "3d5/2 of In in InCl3, bonded to 3 Cl, and to 3 Rh of the surface; counted from free InCl3's In bonded to 3 Cl; its sort is unchecked against measurements", "r²SCAN": -4.18, "RPBE": -4.19, "PBEsol": -3.99}, {"member": "bare Ir(111)", "note": "3d5/2 of In in InCl3, bonded to 3 Cl, and to Ir of the surface; counted from free InCl3's In bonded to 3 Cl; its sort is unchecked against measurements", "r²SCAN": -3.65, "RPBE": -3.66, "PBEsol": -3.5}], "agreement": {"margin": 0.1, "all methods": {"on_each_member's_sign": {"agree": 3, "disagree": 0}, "on_each_pair's_order": {"agree": 2, "disagree": 0, "too_close_to_tell": 1}}, "RPBE against r²SCAN": {"on_each_member's_sign": {"agree": 3, "disagree": 0}, "on_each_pair's_order": {"agree": 2, "disagree": 0, "too_close_to_tell": 1}, "mean_difference": -0.0367, "mean_absolute_difference_as_percent_of_the_mean_size": 0.9, "mean_absolute_difference_in_changes_between_members_as_percent_of_their_mean_size": 15.1}, "PBEsol against r²SCAN": {"on_each_member's_sign": {"agree": 3, "disagree": 0}, "on_each_pair's_order": {"agree": 2, "disagree": 0, "too_close_to_tell": 1}, "mean_difference": 0.14, "mean_absolute_difference_as_percent_of_the_mean_size": 3.5, "mean_absolute_difference_in_changes_between_members_as_percent_of_their_mean_size": 20.8}}}, {"quantity": "Cl 2p3/2 binding energy from the Fermi level, in eV", "methods_and_checks": ["Plane-wave PAW DFT in VASP 6.6.1, as the difference of total energies with and without a core hole, corrected on a surface for the hole's periodic images. Each functional takes the same structure, which r²SCAN+rVV10 in our DFT code relaxed, mostly from a learned potential's proposal. Each element's binding energies are tied to one measured line, so the functionals' agreement on their size shows little, and it's their changes between members that test them. The runs have a frozen core, and on our test molecules r²SCAN's 2p shifts of Al, Si, P and S were on average 6 to 7% larger than all-electron PySCF's, by up to 0.6 eV, and some metals' were off by as large a share or more. A small shift whose initial- and final-state parts nearly cancel can be off by a larger one. A member with unlike atoms of an element gives the sort that its note names. Unless the quantity names an element, that atom can be of another element from one member to the next, as the one that binds comes first. Outside metals each face has its own zero, its vacuum level, so a change of binding energy between faces includes that of their potentials, and spectra wouldn't show it as it stands. Members can differ in their site and coverage, and their own records have the known errors."], "members": [{"member": "bare Cu(111)", "note": "2p3/2 of Cl in InCl3, bonded to In, and to Cu of the surface; its sort is unchecked against measurements", "r²SCAN": 197.84, "RPBE": 197.87, "PBEsol": 197.85}, {"member": "bare Rh(111)", "note": "2p3/2 of Cl in InCl3, bonded to In, and to Rh of the surface; its sort is unchecked against measurements", "r²SCAN": 197.68, "RPBE": 197.72, "PBEsol": 197.73}, {"member": "bare Ir(111)", "note": "2p3/2 of Cl in InCl3, bonded to In, and to Ir of the surface; its sort is unchecked against measurements", "r²SCAN": 197.8, "RPBE": 197.87, "PBEsol": 197.9}], "agreement": {"margin": 0.1, "all methods": {"on_each_member's_sign": {"agree": 3, "disagree": 0}, "on_each_pair's_order": {"agree": 2, "disagree": 0, "too_close_to_tell": 1}}, "RPBE against r²SCAN": {"on_each_member's_sign": {"agree": 3, "disagree": 0}, "on_each_pair's_order": {"agree": 2, "disagree": 0, "too_close_to_tell": 1}, "mean_difference": 0.0467, "mean_absolute_difference_as_percent_of_the_mean_size": 0.0, "mean_absolute_difference_in_changes_between_members_as_percent_of_their_mean_size": 25.0}, "PBEsol against r²SCAN": {"on_each_member's_sign": {"agree": 3, "disagree": 0}, "on_each_pair's_order": {"agree": 2, "disagree": 0, "too_close_to_tell": 1}, "mean_difference": 0.0533, "mean_absolute_difference_as_percent_of_the_mean_size": 0.0, "mean_absolute_difference_in_changes_between_members_as_percent_of_their_mean_size": 56.3}}}, {"quantity": "shift from free InCl3's Cl bonded to In, in eV", "methods_and_checks": ["Plane-wave PAW DFT in VASP 6.6.1, as the difference of total energies with and without a core hole, corrected on a surface for the hole's periodic images. Each functional takes the same structure, which r²SCAN+rVV10 in our DFT code relaxed, mostly from a learned potential's proposal. Each element's binding energies are tied to one measured line, so the functionals' agreement on their size shows little, and it's their changes between members that test them. The runs have a frozen core, and on our test molecules r²SCAN's 2p shifts of Al, Si, P and S were on average 6 to 7% larger than all-electron PySCF's, by up to 0.6 eV, and some metals' were off by as large a share or more. A small shift whose initial- and final-state parts nearly cancel can be off by a larger one. A member with unlike atoms of an element gives the sort that its note names. Unless the quantity names an element, that atom can be of another element from one member to the next, as the one that binds comes first. Outside metals each face has its own zero, its vacuum level, so a change of binding energy between faces includes that of their potentials, and spectra wouldn't show it as it stands. Members can differ in their site and coverage, and their own records have the known errors."], "members": [{"member": "bare Cu(111)", "note": "2p3/2 of Cl in InCl3, bonded to In, and to Cu of the surface; counted from free InCl3's Cl bonded to In; its sort is unchecked against measurements", "r²SCAN": -3.24, "RPBE": -3.36, "PBEsol": -3.19}, {"member": "bare Rh(111)", "note": "2p3/2 of Cl in InCl3, bonded to In, and to Rh of the surface; counted from free InCl3's Cl bonded to In; its sort is unchecked against measurements", "r²SCAN": -3.11, "RPBE": -3.14, "PBEsol": -2.94}, {"member": "bare Ir(111)", "note": "2p3/2 of Cl in InCl3, bonded to In, and to Ir of the surface; counted from free InCl3's Cl bonded to In; its sort is unchecked against measurements", "r²SCAN": -2.57, "RPBE": -2.61, "PBEsol": -2.42}], "agreement": {"margin": 0.1, "all methods": {"on_each_member's_sign": {"agree": 3, "disagree": 0}, "on_each_pair's_order": {"agree": 3, "disagree": 0}}, "RPBE against r²SCAN": {"on_each_member's_sign": {"agree": 3, "disagree": 0}, "on_each_pair's_order": {"agree": 3, "disagree": 0}, "mean_difference": -0.0633, "mean_absolute_difference_as_percent_of_the_mean_size": 2.1, "mean_absolute_difference_in_changes_between_members_as_percent_of_their_mean_size": 13.4}, "PBEsol against r²SCAN": {"on_each_member's_sign": {"agree": 3, "disagree": 0}, "on_each_pair's_order": {"agree": 3, "disagree": 0}, "mean_difference": 0.123, "mean_absolute_difference_as_percent_of_the_mean_size": 4.1, "mean_absolute_difference_in_changes_between_members_as_percent_of_their_mean_size": 17.9}}}, {"quantity": "shift from the substrate's own line, of a surface atom that the species has changed, in eV", "methods_and_checks": ["Plane-wave PAW DFT in VASP 6.6.1, as the difference of total energies with and without a core hole, corrected on a surface for the hole's periodic images. Each functional takes the same structure, which r²SCAN+rVV10 in our DFT code relaxed, mostly from a learned potential's proposal. Each element's binding energies are tied to one measured line, so the functionals' agreement on their size shows little, and it's their changes between members that test them. The runs have a frozen core, and on our test molecules r²SCAN's 2p shifts of Al, Si, P and S were on average 6 to 7% larger than all-electron PySCF's, by up to 0.6 eV, and some metals' were off by as large a share or more. A small shift whose initial- and final-state parts nearly cancel can be off by a larger one. A member with unlike atoms of an element gives the sort that its note names. Unless the quantity names an element, that atom can be of another element from one member to the next, as the one that binds comes first. Outside metals each face has its own zero, its vacuum level, so a change of binding energy between faces includes that of their potentials, and spectra wouldn't show it as it stands. Members can differ in their site and coverage, and their own records have the known errors."], "members": [{"member": "bare Cu(111)", "note": "2p3/2 of surface Cu bonded to 9 Cu, and to Cl of the species; its sort is unchecked against measurements", "r²SCAN": -0.34, "RPBE": -0.36, "PBEsol": -0.36}, {"member": "bare Rh(111)", "note": "3d5/2 of surface Rh bonded to 9 Rh, and to Cl of the species; its sort is unchecked against measurements", "r²SCAN": -0.23, "RPBE": -0.25, "PBEsol": -0.24}, {"member": "bare Ir(111)", "note": "4f7/2 of surface Ir bonded to 9 Ir, and to Cl of the species; its sort is unchecked against measurements", "r²SCAN": -0.2, "RPBE": -0.2, "PBEsol": -0.19}], "agreement": {"margin": 0.1, "all methods": {"on_each_member's_sign": {"agree": 3, "disagree": 0}, "on_each_pair's_order": {"agree": 2, "disagree": 0, "too_close_to_tell": 1}}, "RPBE against r²SCAN": {"on_each_member's_sign": {"agree": 3, "disagree": 0}, "on_each_pair's_order": {"agree": 2, "disagree": 0, "too_close_to_tell": 1}, "mean_difference": -0.0133, "mean_absolute_difference_as_percent_of_the_mean_size": 5.2, "mean_absolute_difference_in_changes_between_members_as_percent_of_their_mean_size": null}, "PBEsol against r²SCAN": {"on_each_member's_sign": {"agree": 3, "disagree": 0}, "on_each_pair's_order": {"agree": 2, "disagree": 0, "too_close_to_tell": 1}, "mean_difference": -0.00667, "mean_absolute_difference_as_percent_of_the_mean_size": 5.2, "mean_absolute_difference_in_changes_between_members_as_percent_of_their_mean_size": null}}}]}